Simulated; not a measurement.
{"formula": "Rh2CrAl", "space_group": "Fm-3m", "property": "magnetocrystalline anisotropy and orbital moments", "method": {"name": "r²SCAN with spin–orbit coupling, in the projected form, by second variation, summed by tetrahedra", "program": "dft", "known_error": "On 20 ferromagnetic metals in our tests, given their measured structures and orders, it had the measured easy direction for 16 and the anisotropy constant within a factor of two for 10, but another order can reverse its sign. r²SCAN has no unique form for spins that can tilt. On 60 random magnets with small cells, in the DFT code but with smearing, older PAW data and coarser k-meshes, the spin–orbit part in its multicollinear form, which we trust less, differed from the projected form's by a median of 21%, and had the other sign for 6. In the projected form, second variation came within 10% of self-consistent runs for 56 of the 58 of those that had both."}, "notes": ["In the calculated order, spins are opposed in half of the Cr–Cr pairs at 4.25 Å and in all at 6.01 Å. The real crystal's pattern can be another.", "The anisotropy is for 0 K, and includes the dipolar energy. We haven't tested the orbital moments against measurements.", "The remaining notes are on the crystal's structure and ground state.", "r²SCAN puts the magnetic metals Cr, Fe and Co too low in energy beside many of their compounds, so one that has been made can seem unstable, most of all where that element is among its competing phases.", "r²SCAN can give a metal moments that are too large, or that the real one lacks, and can choose the wrong order."], "caution": "The crystal's structure or ground state is in some doubt; see the notes after the results.", "values": {"anisotropy_constant_MJ_per_m3": 0.0024, "anisotropy_energy_meV_per_magnetic_atom": 0.0008, "hard_axis": "[1 1 −0.98]", "direction_is_clear_of_the_k_point_error": false, "orbital_moments_μB": {"spins along [0.49 0.49 1]": {"Rh": -0.003, "Cr": 0.024}, "spins along [1 −1 0]": {"Rh": -0.003, "Cr": 0.024}}}, "structure": {"cell": {"a": 6.007}, "sites": [["Rh", "8c", 0.25, 0.25, 0.25], ["Cr", "4a", 0, 0, 0], ["Al", "4b", 0.5, 0.5, 0.5]], "relaxed_in": "r²SCAN", "starting_structure": "a calculated one from the Alexandria database"}, "ground_state": {"method": "r²SCAN", "program": "dft", "energy_above_hull_meV_per_atom": 17, "magnetic_order": "antiferromagnetic"}, "notes_on_the_results": {"notes": ["Spin–orbit coupling is added to the collinear state by second variation. In r²SCAN the spin moments within atomic spheres are Rh ±0.07, Cr ±2.90 μB.", "The easiest direction comes out as [0.49 0.49 1]. Spins along [1 −1 0] cost 0.001 meV per magnetic atom more, and along [1 1 −0.98], the hardest, 0.438. The barrier between the first two is K = 0.002 MJ/m³, to within about 0.075 from the k-points and how they are summed. K is too near its error, so which direction is easier isn't settled. The order has less symmetry than the crystal, and this is for the domain whose spins are reversed by the shortest step along [0 1 −1] and kept by that along [011].", "In meV per magnetic atom, the energy along [1 −1 0] less that along [0.49 0.49 1] is made of +0.0006 from spin–orbit coupling in second variation with smearing, +0.0003 from removing the smearing and +0.0000 from the dipolar fields between the atoms (without a sample's shape). Half the change in each element's spin–orbit energy is Rh +0.0000, Cr +0.0004, Al +0.0000. That splits what two elements cause together equally between them, and would add up to the first part if second order were exact.", "Orbital moments are means over a site's atoms, projected on orthogonalised (Löwdin) atomic orbitals, in second variation, and positive where parallel to the atom's spin.", "The dipolar part is summed over the spin density of the run without spin–orbit coupling. It leaves out each atom's field on itself, taking an atom to be all the points that lie nearest to it.", "In its projected form, r²SCAN sees the spin density only along the direction that is being tested, so a tilt of the spins away from that direction has no exchange field.", "The finest k-mesh has 3,000 points. The directions' energies are summed on it by tetrahedra, which have no smearing but converge more slowly with the k-mesh. The density, the spin and orbital moments and the elements' shares have a Gaussian smearing of 0.1 eV. The PAW data and the cutoff, of 528 eV, are the defaults of the DFT code.", "The remaining notes are on the crystal's structure and ground state.", "The crystal's relaxation began in space group I4/mmm with 4 atoms in the primitive cell, and ended within 0.03 Å of the higher symmetry of space group Fm-3m.", "In its magnetic order, a distortion strains the crystal by up to 0.2%, which is averaged out in the structure that is given."]}, "run_times": {"this_property": ["r²SCAN single point (8 atoms, 375 k-points, spin-polarised): 39 s on 4 vCPUs (Intel Xeon).", "NumPy and SciPy, dipolar sum over the spin density: 5 s on 4 vCPUs (Intel Xeon).", "r²SCAN single point with force-theorem magnetic anisotropy, continued from the converged state (8 atoms, 375 k-points, 3,000-point k-mesh for the non-self-consistent bands, spin-polarised): 9.0 min on 4 vCPUs (Intel Xeon).", "Together these used 39 vCPU-minutes."]}}